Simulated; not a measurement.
{"formula": "Zn3BeS4", "space_group": "I-42m", "property": "point defect", "of": {"defect": "F on S's site"}, "method": {"name": "HSE06 supercell at one k-point, with the atoms held where r²SCAN left them after a search in PBEsol, and corrected for its size", "program": "VASP 6.6.1, with our DFT code for the band gap and the permittivities, and pydefect 0.10.1 for the correction", "known_error": "Twenty donors' levels were 0.13 eV from measured ones on average, but the eight deeper than 0.1 eV were 0.3 off and the worst 1.2."}, "notes": ["Charges from +1 to −3 were calculated, in a supercell of 48 atoms whose images lie 9.8 Å apart. There, at one mean-value k-point, away from Γ, VASP relaxed 18 defect structures with PBEsol, and then, with r²SCAN, the best at each charge that the defect held. A relaxation stops, often at its first step in the second functional, once it is predicted to gain under 4 meV more in the first or 8 meV in the second, and that gain is counted. One that runs out of steps may have up to 50 meV left. The size correction (after Kumagai and Oba) uses a static permittivity of 8.2 to 8.3 by axis.", "Only the nearest neighbours are listed, so longer bonds may be left out.", "The remaining notes are on the crystal's structure and ground state.", "The gap in r²SCAN is typically 20 to 30% too narrow, by our tests."], "caution": "Some of these results are doubtful; see the notes after them.", "values": {"host_band_gap_eV": 4.0, "stable_charges": [1, -1], "transition_levels": [{"charges": "+1/-1", "above_valence_band_eV": 2.56, "below_conduction_band_eV": 1.44}]}, "structure": {"cell": {"a": 5.262, "c": 10.485}, "sites": [["Zn", "2a", 0, 0, 0], ["Zn", "4d", 0, 0.5, 0.25], ["Be", "2b", 0, 0, 0.5], ["S", "8i", 0.2329, 0.2329, 0.382]], "relaxed_in": "r²SCAN", "starting_structure": "a calculated one from the Alexandria database"}, "ground_state": {"method": "r²SCAN", "program": "our DFT code", "energy_above_hull_meV_per_atom": 12, "magnetic_order": "none"}, "notes_on_the_results": {"notes": ["VASP then ran HSE06 on five of the defect's structures and on the perfect cell, with the atoms held. Those are the states that were stable in r²SCAN or might become so, and the hybrid hasn't tested any other charge. The valence-band top is the perfect cell's highest level, moved by r²SCAN's step from its k-point to the true top, and the gap of 4.0 eV is HSE06's by our DFT code.", "As the Fermi level rises through the gap, the defect's charge goes from +1 to −1. (+1/−1) lies 2.56 eV above the valence-band top and 1.44 eV below the conduction-band bottom. It takes more than one electron at once (negative U), and there the charge 0 lies 0.31 eV higher.", "Counting from the valence-band top, the study from r²SCAN's energies, in the same gap, has (+1/−1) at 2.49 eV.", "At a charge of +1, it has 1 Be at 1.56 Å and 1 Zn at 2.40 Å, where S had 1 Be at 2.13 Å and 3 Zn at 2.33 Å (of which 2 Zn are now 2.91 to 3.13 Å away), and lies 0.5 Å off the site. At a charge of −1, it has 1 Be at 1.51 Å and 1 Zn at 2.15 Å, where S had 1 Be at 2.13 Å and 3 Zn at 2.33 Å (of which 2 Zn are now 2.66 to 2.81 Å away), and lies 1.0 Å off the site.", "HSE06 often makes so wide a gap too narrow, by a few tenths of an eV or, in the widest, by over 2 eV, so levels may lie further from one edge or both than is given, and one just inside the true gap may be missed."]}, "run_times": {"this_property": ["Our DFT code, r²SCAN single point (8 atoms, 75 k-points): 5 s on 4 vCPUs (AMD EPYC).", "Our DFT code, HSE06 single point with band energies (8 atoms, 32 k-points, bands at 1 k-point): 16 s on 16 vCPUs (AMD EPYC).", "Our DFT code, r²SCAN single point with band energies (8 atoms, 147 k-points, bands at 4 k-points): 6 s on 4 vCPUs (AMD EPYC).", "Our DFT code, r²SCAN DFPT Γ-point phonons, permittivity and Born charges with their ground state (8 atoms, 75 k-points, further k-points of its own for the field's response): 39 s on 4 vCPUs (AMD EPYC).", "pydefect, finite-size charge corrections, 23 runs: 1 to 4 s each on 4 vCPUs (AMD EPYC), summing to 47 s.", "Its runs, timed or not, include those on the perfect crystal, and the semilocal search for the defect's structures."]}}